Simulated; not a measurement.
{"material": "Fm-3m Co(111) on R-3m Sb(0001)", "family": "joints between two conductors", "design": {"substrate": "Sb", "film": "Co Fm-3m", "fit": 1}, "method": "One abrupt interface between two stoichiometric slabs in vacuum, at 0 K, with the film strained to the substrate. Indices are on the axes of each space group's standard setting. Each crystal was relaxed beforehand in r²SCAN+rVV10 in VASP. The learned potential PET-MAD ranked its faces and endings, and with D3 chose the arrangement, and but for magnetic metals and some other magnets set the film's thinning and inner displacements and each slab's far face, which DFT holds as they are. r²SCAN+rVV10 in our DFT code (PAW, 480 eV, dipole correction) relaxed up to 6 Å on each side of the interface, and the same atoms of each slab alone, for up to three pairs of endings. The values are those of the pair with the highest work of separation less the cost of its two cuts, which is the potential's less what the bare slabs gain in DFT.", "check_against_measurements": {"summary": "The works were compared with published values for 30 pairs. The 6 pairs of solid elements, whose values rest on estimated surface energies, were 0.27 J/m² off (root mean square), but the 24 of a metal on a carbide, nitride or boride, mostly measured as liquid drops and then raised by 28% (the median by which the solid metals' calculated surface energies exceed their liquids' measured surface tensions), were 1.3 J/m² too high on average, and their differences hardly beat predicting none (1.15 against 1.26 J/m²). The work functions of 41 faces, nearly all of elements, were 0.31 eV off, and 0.11 eV too low on average. Works between other compounds, and the distance, are unchecked. About a fifth of the library was added after this comparison: most of its magnets, ordered alloys and semimetals, every crystal of over 24 atoms, and those with Pr, Nd or a noble gas.", "properties": {"work of separation": {"bar": "missed, with an error in a change of 1.18 J/m², against a bar of 0.45 and 1.44 for predicting no change", "least_change_taken_as_resolved": "1.45 J/m²"}, "contact potential": {"bar": "missed, with an error in a change of 0.41 eV, against a bar of 0.30 and 0.82 for predicting no change", "least_change_taken_as_resolved": "0.45 eV"}}}, "warnings": ["Nothing tests how far the two crystals would react in time, or whether this interface could be grown. Other faces, endings or oxygen contents can give very different values."], "caution": "Some of these results are doubtful; see the notes after them.", "substrate": {"formula": "Sb", "space_group": "R-3m", "lattice_lengths_A": [4.33, 4.33, 11.337], "face": "(0001)", "cells_in_the_ending": 1, "outer_planes_before_relaxing": "Sb, Sb at 1.5 Å", "bare_work_function_eV": 4.26}, "film": {"formula": "Co", "space_group": "Fm-3m", "lattice_lengths_A": [3.502, 3.502, 3.502], "face": "(111)", "cells_in_the_ending": 1, "outer_planes_before_relaxing": "Co, Co at 2.0 Å", "note": "The lattice lengths are the unstrained crystal's, and the bare levels the strained film's.", "bare_work_function_eV": 5.14}, "fit": "3 cells of Co(111) on 1 of Sb(0001), with [11-2] along [1-210], in 16.2 Å² and 26 atoms; the film is strained by +0.9% and +0.9% in the plane and −1.0% along its normal", "values": {"work_of_separation_J_per_m2": 1.65, "shortest_distance_across_A": 2.63, "contact_potential_eV": 0.88}, "standard_errors": {}, "definitions": {"work_of_separation_J_per_m2": "The energy to part the interface into two relaxed slabs, with the film still strained.", "shortest_distance_across_A": "The shortest distance between an atom of the substrate and one of the film.", "contact_potential_eV": "The film's work function less the substrate's, on the bare faces that join."}, "search": ["the learned potential PET-MAD, with D3's dispersion, relaxed 32 placings, and has a work of separation of 2.35 J/m² for this one", "Sb ends, before relaxing and in one cell of its face, in Sb, Sb at 1.5 Å", "the potential has no spin, and was given Ni in place of Co", "in the search, ferromagnetic Co kept its bulk's structure throughout"], "other_endings": [], "bonding": "shortest distance across 2.63 Å (Co–Sb, the film's atom first); contacts within 1.17 times their covalent radii and 0.7 Å of both atoms' shortest: Co–Sb 18.5 per nm² at 2.63–2.64 Å", "structure": {"cell_A": [[4.33, 0.0, 0.0], [-2.165, 3.75, 0.0], [0.0, 0.0, 38.4]], "symbols": "Sb Sb Sb Sb Sb Sb Sb Sb Co Co Co Co Co Co Co Co Co Co Co Co Co Co Co Co Co Co", "substrate_atoms": 8, "positions_from_the_learned_potential_A": [[0.0, 0.01, 6.77], [2.17, 1.25, 8.27], [0.0, 2.5, 10.59], [2.16, 3.75, 12.08], [2.16, 1.25, 14.34], [-0.0, 2.49, 15.87], [0.0, 0.0, 17.97], [2.16, 1.26, 19.57], [1.44, 2.51, 31.63], [2.16, 1.26, 29.63], [2.88, 2.51, 27.63], [1.44, 2.51, 25.63], [2.16, 1.26, 23.63], [2.88, 2.51, 21.63], [1.44, 0.01, 31.63], [-0.01, 2.51, 29.63], [2.88, 0.01, 27.63], [1.44, 0.01, 25.63], [-0.01, 2.51, 23.63], [2.88, 0.01, 21.63], [3.6, 1.26, 31.63], [4.32, 0.01, 29.63], [0.71, 1.26, 27.63], [3.6, 1.26, 25.63], [4.32, 0.01, 23.63], [0.71, 1.26, 21.63]], "relaxed_positions_A": [[0.0, 0.01, 6.77], [2.17, 1.25, 8.27], [0.0, 2.5, 10.59], [2.16, 3.75, 12.08], [2.16, 1.25, 14.34], [-0.03, 2.51, 15.88], [0.01, -0.01, 17.91], [2.14, 1.25, 19.49], [1.44, 2.52, 31.67], [2.16, 1.27, 29.67], [2.88, 2.52, 27.67], [1.44, 2.52, 25.67], [2.16, 1.26, 23.64], [2.89, 2.52, 21.69], [1.44, 0.02, 31.67], [-0.0, 2.52, 29.67], [2.88, 0.02, 27.67], [1.44, 0.02, 25.66], [-0.01, 2.51, 23.65], [2.89, -0.0, 21.68], [3.61, 1.27, 31.67], [4.33, 0.02, 29.67], [0.72, 1.27, 27.67], [3.6, 1.27, 25.67], [4.32, 0.01, 23.65], [0.7, 1.27, 21.68]], "largest_force_eV_per_A": 0.031}, "notes_on_the_results": {"warnings": ["Sb has few states at its Fermi level, which its faces, strain or doping can therefore move, and it's calculated without spin–orbit coupling."]}, "run_times": ["structure search with the learned potential PET-MAD and D3 (26 atoms): 78 s on 16 vCPUs (AMD EPYC).", "r²SCAN+rVV10 relaxation of a slab in our DFT code, 3 runs (8 to 26 atoms): 27 to 243 s each on 16 vCPUs (Intel Xeon).", "r²SCAN+rVV10 single point of a slab in our DFT code, 3 runs (8 to 26 atoms): 45 to 941 s each on 16 vCPUs (Intel Xeon)."]}